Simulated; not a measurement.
{"conductor": "Ir (fcc)", "boundary": "Σ5 (310)[001] symmetric tilt boundary", "disorientation_deg": 36.9, "guest": "Cu", "series": ["The resistance that guests add to the Σ5 (310)[001] symmetric tilt boundary of Ir (fcc)", "The resistance that Cu adds to conductors' grain boundaries"], "method": "Landauer transmission at zero bias between two semi-infinite perfect crystals, from plane-wave PAW DFT in our DFT code, in r²SCAN, PBEsol, LAK (the meta-GGA of Lebeda, Aschebrock and Kümmel) and PBEsol+SOC (with spin–orbit coupling), all on one structure. The junction's potential comes from a slab of 82 atoms, with about 15 Å or more of each crystal, k-points that span 38 Å or more, a Gaussian smearing of 0.1 eV and no search for lower electronic states. Each crystal's potential comes from a bulk run of its own. The plane waves fade out smoothly around 570 eV in r²SCAN, 360 eV in PBEsol, 570 eV in LAK and 360 eV in PBEsol+SOC. The conductance per area, G, is averaged over the electrons' energies at 300 K, with the atoms at rest, and is summed over 704 inequivalent k-points in r²SCAN, which the program refined. With G₁ and G₂ the perfect crystals' ballistic conductances, the specific resistance is 1/G − (1/G₁ + 1/G₂)/2, a formula that takes the arriving electrons' directions to be randomised. 1 fΩ m² is 10⁻¹⁵ Ω m². Those sizes and methods are of the cell with 4.28 guests per nm². The clean boundary has the same cutoffs, in its own repeat.", "structure_found_by": "The clean boundary is flat, ordered and at 0 K. 1,660 trials on interatomic potentials, ranked by the learned potential PET-MAD, proposed its forms. r²SCAN relaxed the best in a periodic bicrystal, whose boundaries are about 14 Å apart, and this is the lowest that ended soundly, or the simplest that ties with it. It was then set between two perfect crystals at r²SCAN's lattice, which were held at the offset of that bicrystal's grains, and r²SCAN relaxed the 20 Å between them again, in a slab with about 7 Å or more of each. At 1.07 guests per nm², a learned potential proposed the guest's sites, r²SCAN relaxed 8 of them, and the lowest sound one was taken. Each denser cell starts from that site in a smaller repeat, with no new search, so it needn't be the lowest form at its coverage, and whether it would form wasn't calculated. Every cell was relaxed as a bicrystal with guests at one of its two boundaries, whose grains could part and slide, and then between perfect crystals as the clean one was. The guests are an ordered array, and not a random one. The dilute guest had no moment over 0.1 μB, so no cell has spin.", "tests": "On 15 ordered grain boundaries in 11 conductors, 25 Å of each crystal in the slab changed the resistance by at most 0.5%. Relaxing a region about 10 Å thicker around each of those boundaries changed its resistance by at most 2%. As a second code, SIESTA with TBtrans repeated 200 of our smaller ordered boundaries in PBEsol, on the same structures and by the same formula. Of those, 95 had a guest, and 183 were drawn at random. It gave no result on 2 more. Our DFT code's whole resistance differed from SIESTA's by a median 1.3%, and by at most 20%. In seven null tests, in which the guest was the host's own atom in a shaken supercell, the resistance came within 1.5% of the clean boundary's, and our margin for a real change is twice that. Without the refined run, what the guests add in the main method moved by a median 0.2% of the clean boundary's resistance, and by at most 3%, in 51 cells of 19 cases. A null test at copper's coherent twin was then 3.6% off, so without that run the margin is 7% at a boundary that reflects under a tenth.", "lab_check": "We found no usable measurement of what a known amount of an impurity adds to a boundary's resistance. On elemental metals' clean boundaries this method missed its lab check, as in earlier studies, since real polycrystals resisted up to several times as much.", "the_dilute_site": {"about": "In r²SCAN, PBEsol and RPBE, on r²SCAN's structures, scaled to each method's lattice, at a fixed length and at 0 K. A negative energy favours the boundary over the guest's lowest site in the bulk. In 20 tests, twice the area moved such an energy by about 0.04 eV on average (3 to 6% of the mean size), and by 0.2 eV at most. The lab check above isn't of these energies.", "sort": "in place of Ir", "distance_from_the_boundary's_plane_A": 1.01, "segregation_energy_eV": {"r²SCAN": -0.23, "PBEsol": -0.23, "RPBE": -0.28}}, "by_coverage": [{"guests_per_nm2": 1.07, "guests'_spacing_along_their_rows_and_between_those_A": [9.8, 9.5], "doubts": ["Some of these results are doubtful; see the notes after them."], "results": {"r²SCAN": {"specific_resistance_fOhm_m2": 0.784, "conductance_per_fOhm_m2": 0.7852, "perfect_crystal's_ballistic_conductance_per_fOhm_m2": 2.04, "percent_of_channels_reflected": 61.6, "program's_estimate_of_the_k_sum's_error_in_the_conductance_percent": 0.8}, "PBEsol": {"specific_resistance_fOhm_m2": 0.777, "conductance_per_fOhm_m2": 0.7916, "perfect_crystal's_ballistic_conductance_per_fOhm_m2": 2.06, "percent_of_channels_reflected": 61.5, "program's_estimate_of_the_k_sum's_error_in_the_conductance_percent": 0.8}, "LAK": {"specific_resistance_fOhm_m2": 0.817, "conductance_per_fOhm_m2": 0.7615, "perfect_crystal's_ballistic_conductance_per_fOhm_m2": 2.01, "percent_of_channels_reflected": 62.2, "program's_estimate_of_the_k_sum's_error_in_the_conductance_percent": 0.7}, "PBEsol+SOC": {"specific_resistance_fOhm_m2": 0.809, "conductance_per_fOhm_m2": 0.7568, "perfect_crystal's_ballistic_conductance_per_fOhm_m2": 1.95, "percent_of_channels_reflected": 61.2, "program's_estimate_of_the_k_sum's_error_in_the_conductance_percent": 0.8}}, "clean_boundary's_specific_resistance_fOhm_m2": {"r²SCAN": 0.789, "PBEsol": 0.784, "LAK": 0.82, "PBEsol+SOC": 0.826}, "added_resistance_fOhm_m2": {"r²SCAN": -0.005, "PBEsol": -0.007, "LAK": -0.003, "PBEsol+SOC": -0.017}, "added_as_percent_of_the_clean": {"r²SCAN": -1, "PBEsol": -1, "LAK": 0, "PBEsol+SOC": -2}, "agreement": "The change is within our margin of 3% in every method.", "in_r²SCAN": {"guest's_neighbours_within_1.25_times_its_shortest_bonds_A": {"Ir": [2.74, 2.74, 2.76, 2.76, 2.76, 2.76, 2.77, 2.77, 2.79, 2.81, 3.35]}, "widening_over_the_clean_boundary_A": -0.01, "grains'_slide_from_the_start_A": 0.02, "largest_change_in_a_distance_under_3.5_A_from_the_start_A": 0.02, "guest's_Bader_charge_e": 0.4}, "notes_on_the_results": {"doubts": ["In r²SCAN and PBEsol and LAK and PBEsol+SOC this cell or the clean one lacks the second, refined self-consistent run, so their difference is less sure.", "In the transmission's longer slab r²SCAN leaves a force of 0.11 eV/Å on a relaxed atom."]}}, {"guests_per_nm2": 4.28, "guests'_spacing_along_their_rows_and_between_those_A": [3.8, 6.1], "doubts": ["Some of these results are doubtful; see the notes after them."], "results": {"r²SCAN": {"specific_resistance_fOhm_m2": 0.737, "conductance_per_fOhm_m2": 0.8151, "perfect_crystal's_ballistic_conductance_per_fOhm_m2": 2.04, "percent_of_channels_reflected": 60.1, "program's_estimate_of_the_k_sum's_error_in_the_conductance_percent": 0.7}, "PBEsol": {"specific_resistance_fOhm_m2": 0.723, "conductance_per_fOhm_m2": 0.8268, "perfect_crystal's_ballistic_conductance_per_fOhm_m2": 2.06, "percent_of_channels_reflected": 59.8, "program's_estimate_of_the_k_sum's_error_in_the_conductance_percent": 0.8}, "LAK": {"specific_resistance_fOhm_m2": 0.772, "conductance_per_fOhm_m2": 0.7886, "perfect_crystal's_ballistic_conductance_per_fOhm_m2": 2.02, "percent_of_channels_reflected": 60.9, "program's_estimate_of_the_k_sum's_error_in_the_conductance_percent": 0.8}, "PBEsol+SOC": {"specific_resistance_fOhm_m2": 0.764, "conductance_per_fOhm_m2": 0.7831, "perfect_crystal's_ballistic_conductance_per_fOhm_m2": 1.95, "percent_of_channels_reflected": 59.8, "program's_estimate_of_the_k_sum's_error_in_the_conductance_percent": 0.8}}, "clean_boundary's_specific_resistance_fOhm_m2": {"r²SCAN": 0.789, "PBEsol": 0.784, "LAK": 0.82, "PBEsol+SOC": 0.826}, "added_resistance_fOhm_m2": {"r²SCAN": -0.052, "PBEsol": -0.061, "LAK": -0.048, "PBEsol+SOC": -0.062}, "added_as_percent_of_the_clean": {"r²SCAN": -7, "PBEsol": -8, "LAK": -6, "PBEsol+SOC": -7}, "agreement": "All 4 methods with a value have it lower the resistance, by 6% to 8%.", "in_r²SCAN": {"guest's_neighbours_within_1.25_times_its_shortest_bonds_A": {"Ir": [2.74, 2.74, 2.74, 2.74, 2.75, 2.75, 2.77, 2.77, 2.78, 2.81, 3.37]}, "widening_over_the_clean_boundary_A": -0.05, "grains'_slide_from_the_start_A": 0.06, "largest_change_in_a_distance_under_3.5_A_from_the_start_A": 0.09, "guest's_Bader_charge_e": 0.39}, "notes_on_the_results": {"doubts": ["In r²SCAN and PBEsol and LAK and PBEsol+SOC this cell or the clean one lacks the second, refined self-consistent run, so their difference is less sure.", "In the transmission's longer slab r²SCAN leaves a force of 0.10 eV/Å on a relaxed atom."]}}], "the_boundary": {"about": "In r²SCAN, for the clean boundary in the periodic bicrystal. A bond joins atoms within 3.28 Å. An atom is disturbed if its neighbours lie, as a root mean square, over a tenth of the shortest bond from their places in either grain.", "lattice_constants_A": [3.845, 3.845, 3.845], "energy_J_m2": 1.66, "excess_volume_A3_per_A2": 0.41, "repeat's_area_A2": 23.4, "the_boundary's_plane_is": "a glide plane", "disturbed_atoms_per_nm2": 34.2, "net_bonds_missing_per_nm2": 25.7, "shortest_distances_A": {"bicrystal": {"Ir–Ir": 2.5}, "bulk": {"Ir–Ir": 2.72}}}, "structure_at_4.28_guests_per_nm2": {"guest's_place_among_the_atoms_between_counted_from_0": 14, "repeat_in_the_plane_A": [[3.845, 0.0, 0.0], [0.0, 6.0794, 0.0]], "lower_crystal": {"fills_the_heights_below_A": 3.85, "vectors_A": [[-3.845, 0.0, 0.0], [0.0, -6.0794, 0.0], [1.9225, -1.8238, 0.6079]], "atoms_A": [["Ir", 2.884, 2.422, 6.586]]}, "atoms_between_A": [["Ir", 2.884, 3.635, 4.16], ["Ir", 0.961, 1.816, 4.757], ["Ir", 2.884, 6.065, 5.374], ["Ir", 0.961, 4.246, 5.972], ["Ir", 2.884, 2.412, 6.595], ["Ir", 0.961, 0.61, 7.189], ["Ir", 2.884, 4.845, 7.789], ["Ir", 0.961, 3.029, 8.419], ["Ir", 2.884, 1.212, 9.038], ["Ir", 0.961, 5.46, 9.591], ["Ir", 2.884, 3.64, 10.24], ["Ir", 0.961, 1.778, 10.851], ["Ir", 2.884, 6.023, 11.436], ["Ir", 0.961, 4.232, 11.974], ["Cu", 2.884, 2.429, 12.74], ["Ir", 0.961, 0.529, 13.161], ["Ir", 0.961, 3.601, 14.318], ["Ir", 2.884, 5.53, 14.812], ["Ir", 0.961, 1.267, 15.527], ["Ir", 2.884, 3.107, 16.045], ["Ir", 0.961, 4.916, 16.641], ["Ir", 2.884, 0.68, 17.266], ["Ir", 0.961, 2.495, 17.909], ["Ir", 2.884, 4.311, 18.492], ["Ir", 0.961, 0.059, 19.083], ["Ir", 2.884, 1.876, 19.702], ["Ir", 0.961, 3.711, 20.328], ["Ir", 2.884, 5.519, 20.912], ["Ir", 0.961, 1.272, 21.53], ["Ir", 2.884, 3.094, 22.134], ["Ir", 0.961, 4.922, 22.751], ["Ir", 2.883, 0.662, 23.346]], "upper_crystal": {"fills_the_heights_above_A": 23.657, "vectors_A": [[3.845, 0.0, 0.0], [0.0, 6.0794, 0.0], [-1.9225, 1.8238, 0.6079]], "atoms_A": [["Ir", 2.883, 5.527, 20.921]]}}, "run_times": ["r²SCAN relaxation between two leads, in our DFT code (56 atoms): 14 s on one H200.", "r²SCAN relaxation of a bicrystal and its third vector, in our DFT code, 2 runs (176 atoms): 140 to 476 s each on 32 vCPUs (AMD EPYC 9755, Intel Xeon).", "r²SCAN relaxation between two leads, in our DFT code, 2 runs (56 to 224 atoms): 495 to 1,084 s each on 32 vCPUs (AMD EPYC, Intel Xeon).", "r²SCAN transmission in our DFT code, 2 runs (82 to 328 atoms): 76 to 661 s each on one H100.", "PBEsol transmission in our DFT code, 3 runs (82 to 328 atoms): 34 to 500 s each on one H100.", "LAK transmission in our DFT code, 2 runs (82 to 328 atoms): 78 to 744 s each on one H100.", "transmission in our DFT code, with no result as it ran out of memory: 177 s on one H100.", "PBEsol+SOC transmission in our DFT code, in which at least one calculation stopped for want of memory: 6 s on 32 vCPUs (AMD EPYC).", "PBEsol+SOC transmission in our DFT code, 3 runs (82 to 328 atoms): 105 to 5,390 s each on one H100.", "r²SCAN transmission in our DFT code (82 atoms): 663 s on 32 vCPUs (AMD EPYC 9755).", "LAK transmission in our DFT code (82 atoms): 2,037 s on 32 vCPUs (Intel Xeon).", "r²SCAN relaxation of a bicrystal and its third vector, in our DFT code, 2 runs (44 atoms): 36 to 169 s each on 16 vCPUs (Intel Xeon)."]}